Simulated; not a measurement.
{"formula": "CaZn2F6", "space_group": "C2/m", "property": "effective masses", "method": {"name": "r²SCAN without spin–orbit coupling or phonons, as the bare bands' conductivity masses, averaged over each edge's carriers at 300 K", "program": "The DFT code and BoltzTraP2 26.3.1", "known_error": "We have no test on bands as narrow as its holes', whose masses depend strongly on the functional, and whose real carriers often hop as small polarons, while in our tests the electrons' masses of 12 semiconductors were 8% off HSE06's."}, "notes": ["A carrier's mass is the harmonic mean over directions.", "The distance to the next band is the least at one k-point, among the states within 0.1 eV of the edge.", "Coordinates of k are in the reciprocal axes of the conventional cell.", "The remaining notes are on the crystal's structure and ground state.", "The gap of a halide in r²SCAN is typically 25 to 35% too narrow, by our tests."], "caution": "The crystal's structure or ground state is in some doubt; see the notes after the results.", "structure": {"cell": {"a": 10.235, "b": 3.87, "c": 7.086, "beta": 119.73}, "sites": [["Ca", "2a", 0, 0, 0], ["Zn", "4i", 0.1737, 0, 0.6054], ["F", "4i", 0.0161, 0, 0.693], ["F", "4i", 0.2829, 0, 0.4074], ["F", "4i", 0.3526, 0, 0.8966]], "relaxed_in": "r²SCAN", "starting_structure": "a calculated one from the Alexandria database"}, "values": {"electron_mass_mₑ": 0.56, "electron_masses_by_direction_mₑ": {"at 9° from a": 0.54, "along b": 0.56, "at 9° from the normal to the ab plane": 0.6}, "electron_density_of_states_mass_mₑ": 0.56, "effective_density_of_conduction_states_at_300_K_per_cm3": 1e+19, "conduction_bottom_at": "Γ", "distance_to_the_next_conduction_band_eV": 3.29, "hole_mass_mₑ": 4.2, "hole_masses_by_direction_mₑ": {"along b": 2.5, "at 11° from [101]": 3.5, "at 13° from [10−1]": 43}, "hole_density_of_states_mass_mₑ": 9.2, "effective_density_of_valence_states_at_300_K_per_cm3": 7e+20, "valence_top_at": "near k = (0, 0.42, 0.5)", "distance_to_the_next_valence_band_eV": 0.04}, "ground_state": {"method": "r²SCAN", "program": "dft", "energy_above_hull_meV_per_atom": 37, "magnetic_order": "none"}, "notes_on_the_results": {"notes": ["The remaining notes are on the crystal's structure and ground state.", "Another structure of this formula, one from Alexandria in space group P-31m, lies 20 meV per atom below the crystal."]}, "run_times": {"this_property": ["r²SCAN single point with band energies, 2 runs (9 atoms, 100 k-points): 8 s (bands at 1 k-point) and 15 s (bands at 128 k-points) on 4 vCPUs (AMD EPYC).", "r²SCAN single point with band energies, 4 runs (9 atoms, 100 k-points): from 7 s to 10 s (both of those: bands at 320 k-points) on 16 vCPUs (AMD EPYC), summing to 35 s.", "BoltzTraP2, band interpolation and Boltzmann transport (9 atoms, 4 bands, 648 irreducible k-points): 10 s on 4 vCPUs (Intel Xeon).", "Together these used 12 vCPU-minutes."]}}